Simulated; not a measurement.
{"material": "amorphous Ge₆Se₅₇Te₃₇", "nominal_atomic_percent": {"Ge": 6.0, "Se": 57.0, "Te": 37.0}, "how_its_cells_were_made": "A learned potential (a NEP) cooled 6 melts of about 100 atoms (starting temperature 1200 K) at 0.7 K/ps, under 0.3 GPa, and another, PET-MAD, annealed them. VASP, in r²SCAN+rVV10 without spin, then relaxed each glass's atoms and volume at 0 K. The melts were cooled under a load, which was chosen to bring six trial glasses near their measured densities. So fast a quench leaves more disorder than a real glass has, and the composition may really crystallise or unmix.", "cells": 5, "density": {"method": "The volume that VASP's r²SCAN+rVV10 gave after the learned potential's quench.", "known_error": "It was about 4% under the measured density in 32 chalcogenide glasses and films.", "g_per_cm3": 4.94}, "thermal_conductivity": {"method": "Calculated by the harmonic theory of Allen and Feldman, in r²SCAN+rVV10 without spin, by our plane-wave PAW DFT code. That relaxed each cell's atoms again at its volume, to 0.003 eV/Å, and found its force constants by perturbation theory, at 300 eV and Γ. They were interpolated to 4×4×4 wavevectors, with the long-ranged forces of the Born charges. Those forces are left out in cells 1, 2, 3 and 5, where the filled and empty levels at that k-point, which may be a defect's, lie within 0.5 eV, and the levels there are smeared by 0.05 eV. A mode's diffusivity sums its couplings to the others by the heat flux, and we gave that sum's delta function a Gaussian's standard deviation of 0.3 to 0.31 meV, which is four spacings of the lower half of the modes. The modes have Bose–Einstein statistics, and the structure is frozen at every temperature. Anharmonicity, the long free paths of sound waves, any electrons' heat and a film's interfaces are left out.", "known_error": "It usually reads low, and it failed its check on changes. For about 35 chalcogenide glasses and films at room temperature, it gave a median of about 0.75 of the measured value, and 0.6 to 1.15 for eight in ten. Most bulk selenides read about 0.7, as did Ge₂Sb₂Te₅, the best-measured film, while one laboratory's films and two Te-rich glasses mostly read high. It followed the changes among bulk Ge–Ga–Se glasses, but among like tellurides it did worse than assuming none. Other temperatures are unchecked, and many such glasses soften or crystallise below 600 K.", "numerical_tests": "In tests on about ten chalcogenide cells, another k-point moved the value at 300 K by up to 4%, and the recommended 500 eV by about 1% at most. Leaving out the Born charges' forces lowered it by 2 to 6%. VASP's force constants, with our own sum, gave 7% more in one cell. Twice the atoms moved GeSe₂'s by −1 ± 3%.", "cautions": ["Some of these results are doubtful; see the notes after them."], "at_300_k_w_per_m_k": 0.138, "its_standard_error_over_the_cells": 0.004, "by_cell_at_300_k_w_per_m_k": {"1": 0.128, "2": 0.132, "3": 0.151, "4": 0.134, "5": 0.143}, "thermal_diffusivity_at_300_k_mm2_per_s": 0.112, "by_temperature_w_per_m_k": {"100 K": 0.13, "150 K": 0.135, "200 K": 0.136, "250 K": 0.137, "300 K": 0.138, "400 K": 0.138, "500 K": 0.138, "600 K": 0.139}, "notes_on_the_results": {"cautions": ["In cells 3, 4 and 5, some interpolated modes away from Γ are imaginary, and are left out.", "In cell 3, halving or doubling the Gaussian changes the value at 300 K by 28%.", "In cell 3, halving or doubling the Gaussian changes the value at 100 K by 30%."]}}, "minimum_thermal_conductivity": {"method": "Cahill and Pohl's formula, for comparison, with the speeds of sound from Voigt's averages of VASP's r²SCAN+rVV10 elastic constants. For those a learned potential proposed how the ions follow a strain.", "known_error": "It reads high. For about 35 chalcogenides, the value at 300 K was a median 1.3 times the measured one, and 1.1 to 2.1 for eight in ten. Such cells' Young's moduli average about 14% under the measured ones, so the speeds are probably a little low.", "longitudinal_and_transverse_speeds_km_per_s": [2.15, 1.17], "at_300_k_w_per_m_k": 0.24, "at_high_temperature_w_per_m_k": 0.25}, "thermodynamics": {"method": "Our harmonic sums over the same r²SCAN+rVV10 modes of our DFT code, at constant volume.", "known_error": "They weren't checked against measurements. They leave out anharmonicity, expansion, the glass transition and the configurational entropy.", "heat_capacity_j_per_g_k": {"100 K": 0.199, "150 K": 0.226, "200 K": 0.239, "250 K": 0.245, "300 K": 0.249, "400 K": 0.253, "500 K": 0.255, "600 K": 0.256}, "vibrational_entropy_at_300_k_j_per_k_and_mole_of_atoms": 46.6, "zero_point_energy_mev_per_atom": 21.5}, "vibrations": {"method": "Our sums over the same harmonic r²SCAN+rVV10 modes and Allen–Feldman diffusivities of our DFT code, with the cells pooled. A participation ratio is 1 where all atoms share a mode's energy equally.", "known_error": "They weren't checked against measurements. In four cells of various glasses, VASP's wavenumbers agreed within about 5 cm⁻¹ (root mean square). So small a cell describes the lowest band poorly, and overstates a localised mode's participation ratio.", "columns": ["per cent of the modes", "their mean diffusivity in mm²/s", "per cent of the conductivity at 300 K", "their mean participation ratio at Γ", "per cent of the infrared intensity at Γ, by the Born charges of cell 4"], "by_wavenumber_per_cm": {"0 to 20": [4.0, 0.431, 15.9, 0.39, 1.0], "20 to 40": [12.0, 0.254, 28.3, 0.48, 6.1], "40 to 60": [13.9, 0.185, 23.6, 0.48, 7.7], "60 to 80": [12.9, 0.128, 15.1, 0.44, 6.8], "80 to 100": [11.8, 0.089, 9.6, 0.37, 8.1], "100 to 120": [8.3, 0.054, 4.0, 0.26, 6.0], "120 to 140": [4.0, 0.02, 0.7, 0.11, 6.8], "140 to 160": [3.3, 0.015, 0.4, 0.07, 8.8], "160 to 180": [4.2, 0.014, 0.5, 0.08, 6.2], "180 to 200": [7.0, 0.015, 0.9, 0.1, 6.0], "200 to 220": [4.6, 0.007, 0.3, 0.06, 2.9], "220 to 240": [4.6, 0.007, 0.3, 0.06, 2.7], "240 to 260": [3.9, 0.006, 0.2, 0.05, 16.6], "260 to 280": [3.4, 0.004, 0.1, 0.05, 11.0], "280 to 300": [1.6, 0.001, 0.0, 0.04, 2.2], "300 to 320": [0.5, 0.001, 0.0, 0.04, 1.3]}}, "notes_on_the_results": {"remarks": ["One melt gave no relaxation. The relaxation stalled."]}, "run_times": ["r²SCAN+rVV10 relaxation, perturbation theory and Allen–Feldman sums in our DFT code, 4 runs (100 atoms): 1,226 to 3,483 s each on 16 vCPUs (AMD EPYC).", "r²SCAN+rVV10 relaxation, perturbation theory with a field and Allen–Feldman sums in our DFT code (100 atoms): 3,027 s on 16 vCPUs (AMD EPYC)."]}